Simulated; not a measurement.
{"formula": "CaAgF5", "space_group": "P-1", "property": "Bader charges", "method": {"name": "r²SCAN, with Bader's analysis of the density", "program": "our DFT code", "known_error": "In our tests on over 100 crystals, our DFT code's and VASP's mean charges of an element differed by 0.01 e in the median, and by about 0.3 e at most, in perchlorates, where our DFT code's match a calculation with all the electrons."}, "notes": ["Sites are numbered by element in the order of the structure's list, and are given only where an element's atoms differ by 0.05 e or more.", "A Bader charge is not an oxidation state: in a salt it's usually smaller, and in an alloy it also counts how the atoms share the space.", "Our own script averages the atoms' charges, and gives any maximum of the density on a bond between two like atoms of a non-metal or metalloid to those atoms.", "The remaining notes are on the crystal's structure and ground state.", "r²SCAN can choose the wrong magnetic order, or give one to a crystal that really has none."], "caution": "The crystal's structure or ground state is in some doubt; see the notes after the results.", "values": {"mean_charges_e": {"Ag": 1.61, "Ca": 1.72, "F": -0.67}, "charges_of_unlike_sites_e": {"F1": -0.69, "F2": -0.61, "F3": -0.69, "F4": -0.71, "F5": -0.63}, "mean_basin_volumes_Å3": {"Ag": 13.0, "Ca": 12.2, "F": 16.7}}, "structure": {"cell": {"a": 5.639, "b": 5.812, "c": 7.967, "alpha": 107.95, "beta": 95.84, "gamma": 110.07}, "sites": [["Ag", "1a", 0, 0, 0], ["Ag", "1g", 0, 0.5, 0.5], ["Ca", "2i", 0.4634, 0.228, 0.7636], ["F", "2i", 0.1171, 0.8868, 0.7627], ["F", "2i", 0.2172, 0.3749, 0.6156], ["F", "2i", 0.2545, 0.8933, 0.1275], ["F", "2i", 0.3062, 0.3511, 0.038], ["F", "2i", 0.3083, 0.761, 0.4704]], "relaxed_in": "r²SCAN", "starting_structure": "a calculated one from the Materials Project"}, "ground_state": {"method": "r²SCAN", "program": "our DFT code", "energy_above_hull_meV_per_atom": 77, "magnetic_order": "antiferromagnetic", "kind_of_order_is_decided_in_this_method": false}, "notes_on_the_results": {"notes": ["The basins leave out 4% of the cell, where the density is under 0.001 electrons per bohr³.", "The remaining notes are on the crystal's structure and ground state.", "Started from a learned potential's guess instead, DFT relaxes the crystal into another form, with space group P-1 and 13.68 Å³ per atom, which is 22 meV per atom lower, and which the energy above the hull doesn't count.", "Another structure of this formula, one from the Materials Project in space group P-1 too but 13% smaller in volume, lies 13 meV per atom below the crystal.", "Without a U, the gap in r²SCAN of a compound with moments on an open d shell can be several times too narrow."]}, "run_times": {"this_property": ["Our DFT code, r²SCAN single point with Bader charges (28 atoms, 96 k-points, spin-polarised): 83 s on 16 vCPUs (AMD EPYC)."]}}